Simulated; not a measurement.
{"formula": "NaTbSe2", "space_group": "R-3m", "property": "relaxed structure and formation energy", "method": {"name": "r²SCAN+rVV10", "program": "our DFT code", "known_error": "On compounds with a large volume per atom in our tests, it missed measured formation enthalpies by 0.06 eV per atom and volumes by 1.7% on average. Its competing phases and elements may have used one too. Put on one zero, their energies agreed within 0.13 meV per atom in nine of ten, but about one magnetic run in fifty ended in another state."}, "notes": ["A learned potential took the relaxation's first steps, and DFT finished it. No distortion of lower symmetry was looked for, except any that an order of spins or orbitals brings, so the crystal may be unstable against one.", "The hull is built from a list of measured and predicted phases of these elements, in the same method. Most of those were relaxed by a learned potential and then loosely by DFT, which in a few left the potential's cell as it was.", "Our list of phases has no other structure of this formula, so none was compared.", "Tb is calculated as trivalent, with its 4f electrons held in the core, so their moment and levels are left out. Its PAW file is pslibrary's, regenerated with an added f projector that was set by agreement with VASP.", "The gap in r²SCAN+rVV10 is usually too narrow, but the 4f levels that are left out, above all Pr's and Tb's, can really lie inside a wide gap, and make the real one narrower still."], "values": {"formation_energy_eV_per_atom": -1.991, "energy_above_hull_meV_per_atom": 0, "band_gap_eV": 2.15, "gap_is_direct": false, "least_direct_gap_eV": 3.07, "density_g_per_cm3": 5.59, "volume_Å3_per_atom": 25.26, "magnetic_order_without_4f_moments": "none", "dimensions_of_bonding": 3, "is_polar": false, "nearest_neighbours_Å": {"Tb–Se": 2.87, "Na–Se": 3.0}, "neighbours": {"Na": "6 Se at 3.00 Å [NaSe₆ octahedron, angles 87 to 93°]", "Tb": "6 Se at 2.87 Å [TbSe₆ octahedron]", "Se": "3 Tb at 2.87 Å and 3 Na at 3.00 Å"}, "lowest_mixture_of_other_formulas": [{"formula": "Tb2Se3", "space_group": "Pnma", "share_of_atoms": 0.625, "formation_energy_eV_per_atom": -2.206, "structure_is_from": "the Materials Project"}, {"formula": "Na2Se", "space_group": "Fm-3m", "share_of_atoms": 0.375, "formation_energy_eV_per_atom": -1.253, "structure_is_from": "the Materials Project"}], "energy_above_that_mixture_meV_per_atom": -142}, "structure": {"cell": {"a": 4.122, "c": 20.594}, "sites": [["Na", "3a", 0, 0, 0], ["Tb", "3b", 0, 0, 0.5], ["Se", "6c", 0, 0, 0.2446]], "relaxed_in": "r²SCAN+rVV10", "before_relaxation": {"source": "a calculated one from the Materials Project", "space_group": "R-3m", "cell": {"a": 4.135, "c": 20.779}, "sites": [["Na", "3a", 0, 0, 0], ["Tb", "3b", 0, 0, 0.5], ["Se", "6c", 0, 0, 0.2442]]}}, "notes_on_the_results": {"notes": ["The formation energy is relative to bcc Na, hcp Tb (with weak ferromagnetic 5d moments in r²SCAN+rVV10; another order or stacking of that metal may lie slightly lower) and trigonal Se.", "The relaxed crystal is itself among the listed phases, one from the Materials Project, and the Materials Project or the COD lists a sample in its space group.", "Formation energies here have false steps from one lanthanide to the next. The energy above the hull mostly cancels these steps. These calculations overstate the lanthanides' contraction. In our r²SCAN tests against measured cells, insulators' volumes were typically 2% too large with Pr or Nd and 1 to 2% too small with Dy to Tm, against 0.5% too large with Y, La or Lu.", "No moments survive from a start with parallel spins.", "The band gap is indirect, from Γ to the zone-boundary point k = (0, 0.5, 1). The least direct gap lies at the zone-boundary point k = (0, 0.5, 1). Here k is in the reciprocal axes of the conventional cell."]}, "run_times": {"relaxation_and_ground_state": ["The learned potential PET-OMat, first guess at the structure, which DFT may not use (4 atoms): 8 s on 4 vCPUs (Intel Xeon).", "Our DFT code, r²SCAN+rVV10 single point, 2 runs (4 atoms): 7 s (108 k-points, spin-polarised) and 7 s (392 k-points) on 4 vCPUs (AMD EPYC).", "Our DFT code, r²SCAN+rVV10 relaxation (4 atoms, 108 k-points, 5 steps): 7 s on 4 vCPUs (AMD EPYC).", "Our DFT code, r²SCAN+rVV10 single point with band energies, 2 runs (4 atoms, 108 k-points): 5 s (bands at 68 k-points) and 5 s (bands at 8 k-points) on 4 vCPUs (AMD EPYC).", "Together these used 2.6 vCPU-minutes."]}}